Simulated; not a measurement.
{"formula": "WSe2", "space_group": "P6_3mc", "property": "Raman spectrum", "method": {"name": "harmonic modes at Γ, from force constants by displacements in r²SCAN+rVV10, and Born charges and Raman tensors by perturbation theory in r²SCAN, with Placzek's formula for a powder's areas at 532 nm and 300 K, off resonance", "program": "The DFT code, with our own scripts for the modes, their symmetries and their areas", "known_error": "In our tests on 40 insulators, half of 110 measured Raman lines were met within 1.4%, and nine in ten within 7%; the line of largest area was the one that is measured strongest in 8 of 10 crystals (whose spectra we took from memory), and no efficiency was set against a measured one."}, "notes": ["Strongest means of largest area. Widths aren't calculated, and a narrow line may stand taller.", "Only a few kinds of bond are examined in naming a mode's motion, so it may also stretch others.", "Polar modes are given at their transverse frequencies, with only the Raman area that is scattered within about 15 cm⁻¹ of those. Their longitudinal and oblique waves scatter at other frequencies, and are left out of the lines, the total and the shares.", "The values leave out spin–orbit coupling.", "The remaining notes are on the crystal's structure and ground state.", "The gap in r²SCAN+rVV10 is typically 20 to 30% too narrow, by our tests."], "caution": "Some of these results are doubtful; see the notes after them.", "structure": {"cell": {"a": 3.303, "c": 26.5}, "sites": [["W", "2b", "1/3", "2/3", 0], ["W", "2b", "1/3", "2/3", 0.2517], ["Se", "2a", 0, 0, 0.0628], ["Se", "2a", 0, 0, 0.4372], ["Se", "2b", "1/3", "2/3", 0.6889], ["Se", "2b", "1/3", "2/3", 0.8145]], "relaxed_in": "r²SCAN+rVV10", "starting_structure": "a calculated one from the Open Quantum Materials Database"}, "values": {"lines_allowed_by_symmetry": 16, "strongest_line_cm-1": 255, "strongest_line_percent_of_area": 74, "strongest_line_efficiency_1e-9_per_cm_per_sr": 2600, "total_efficiency_1e-9_per_cm_per_sr": 3500, "lines": [{"frequency_cm-1": 10, "symmetry": "E2", "area_percent_of_strongest": null, "kinetic_energy_and_motion": "W 54%, Se 46%"}, {"frequency_cm-1": 14, "symmetry": "E2", "area_percent_of_strongest": null, "kinetic_energy_and_motion": "W 54%, Se 46%"}, {"frequency_cm-1": 18, "symmetry": "E1", "area_percent_of_strongest": null, "kinetic_energy_and_motion": "W 54%, Se 46%"}, {"frequency_cm-1": 34, "symmetry": "A1", "area_percent_of_strongest": null, "kinetic_energy_and_motion": "W 55%, Se 45%"}, {"frequency_cm-1": 174, "symmetry": "E1", "area_percent_of_strongest": "<1", "kinetic_energy_and_motion": "Se 100%"}, {"frequency_cm-1": 175, "symmetry": "E2", "area_percent_of_strongest": "<1", "kinetic_energy_and_motion": "Se 100%"}, {"frequency_cm-1": 175, "symmetry": "E2", "area_percent_of_strongest": "<1", "kinetic_energy_and_motion": "Se 100%"}, {"frequency_cm-1": 176, "symmetry": "E1", "area_percent_of_strongest": 1, "kinetic_energy_and_motion": "Se 100%"}, {"frequency_cm-1": 248, "symmetry": "E1", "area_percent_of_strongest": "<1", "kinetic_energy_and_motion": "Se 54%, W 46%; stretches W–Se"}, {"frequency_cm-1": 248, "symmetry": "E2", "area_percent_of_strongest": 29, "kinetic_energy_and_motion": "Se 54%, W 46%; stretches W–Se"}, {"frequency_cm-1": 248, "symmetry": "E2", "area_percent_of_strongest": 5, "kinetic_energy_and_motion": "Se 54%, W 46%; stretches W–Se"}, {"frequency_cm-1": 248, "symmetry": "E1", "area_percent_of_strongest": "<1", "kinetic_energy_and_motion": "Se 54%, W 46%; stretches W–Se"}, {"frequency_cm-1": 251, "symmetry": "A1", "area_percent_of_strongest": "<1", "kinetic_energy_and_motion": "Se 100%; stretches W–Se"}, {"frequency_cm-1": 255, "symmetry": "A1", "area_percent_of_strongest": 100, "kinetic_energy_and_motion": "Se 100%; stretches W–Se"}, {"frequency_cm-1": 308, "symmetry": "A1", "area_percent_of_strongest": "<1", "kinetic_energy_and_motion": "Se 54%, W 46%; stretches W–Se"}, {"frequency_cm-1": 311, "symmetry": "A1", "area_percent_of_strongest": "<1", "kinetic_energy_and_motion": "Se 55%, W 45%; stretches W–Se"}], "optical_modes_by_where_symmetry_allows_them": {"Raman": "6E2", "Raman and infrared": "5A1 + 5E1", "neither Raman nor infrared": "6B1"}, "mean_electronic_permittivity": 11.61}, "ground_state": {"method": "r²SCAN+rVV10", "program": "dft", "energy_above_hull_meV_per_atom": 5, "magnetic_order": "none"}, "notes_on_the_results": {"notes": ["Its lines under 50 cm⁻¹ aren't counted among the strongest, in the shares or in the efficiencies. They lie close to the laser's own line, and their areas go nearly as the inverse square of an unsure frequency. As calculated, and in percent of the strongest line above 50 cm⁻¹, those areas are 2 at 10, 2 at 14, under 1 at 18 and under 1 at 34 cm⁻¹.", "In the vibration at 255 cm⁻¹, with the largest move of an atom taken as 0.1 Å, the first-order changes of length include +0.06 to +0.07 Å for W–Se (2.53 Å long).", "For the three strongest lines above 50 cm⁻¹, the sites with at least 15% of the kinetic energy are: Se3 (27%), Se4 (27%), Se2 (24%) and Se1 (23%) in the A1 line at 255 cm⁻¹; W1 (40%), Se1 (24%) and Se2 (23%) in the E2 line at 248 cm⁻¹; W2 (40%), Se4 (24%) and Se3 (24%) in the E2 line at 248 cm⁻¹. An element's sites are numbered in the structure's order.", "With a least direct gap of only 1.65 eV in r²SCAN+rVV10, the Raman strengths are rough, and in our test a gap of 1.2 eV gave ZnO the wrong strongest line. They grow fast as a gap narrows, so any error in the gap shows in them, and a laser of 2.33 eV that is near the real gap, or above it, gives other strengths, by resonance.", "The lowest frequency is too near zero to tell whether the crystal would distort, since for such a vibration a real one under 20 cm⁻¹ can't be told from an imaginary one.", "In its harmonic spectrum, by frozen waves, a mode at Γ or on the zone's boundary is too soft, beside the calculation's noise, to be sure of its frequency or that it's real.", "The remaining notes are on the crystal's structure and ground state.", "The crystal lies 5 meV per atom above another structure of this formula, a measured one (COD 9012193) in space group P6_3/mmc."]}, "run_times": {"this_property": ["r²SCAN+rVV10 finite-difference Γ-point phonons with their ground state (12 atoms, 64 k-points): 25 s on 16 vCPUs (AMD EPYC).", "r²SCAN DFPT permittivity and Born charges with their ground state (12 atoms, 64 k-points, 242-point k-mesh for the density and further k-points of its own for the field's response): 61 s on 16 vCPUs (AMD EPYC).", "r²SCAN DFPT Raman tensors and χ⁽²⁾ with their ground state (12 atoms, 49 k-points, 392-point k-mesh for the density and further k-points of its own for the field's response): 9.1 min on 16 vCPUs (Intel Xeon).", "Together these used 2.8 vCPU-hours."]}}